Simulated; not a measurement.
{"what": "The passage of one Cr atom through monolayer GaS with no defect.", "series": ["Metals through monolayer GaS with no defect (the metal changes)", "Cr through openings in monolayer GaS (the opening changes)", "Cr through sheets with no defect (the sheet changes)"], "method": "Plane-wave PAW DFT in our DFT code, with a smooth cutoff about 480 eV, Gaussian smearing of 0.01 eV, a dipole correction and a search for lower electronic states at each minimum and top. Structures, and every value that names no other method, are from r²SCAN+rVV10 on Γ alone, at its own lattice constant. The values of HSE06+rVV10, rev-vdW-DF2, RPBE are single points at those structures, and not their own minima or saddles. HSE06's rVV10 has our DFT code's own fitted damping. RPBE has no dispersion. Each value under energies includes the change that r²SCAN+rVV10 gave on a Γ-centred 3×3 k-mesh. The periodic cell is neutral, with one guest, and the sheet free-standing, with no substrate, metal film or field. Energies are static, with no zero-point or thermal terms, and with collinear spin and no spin–orbit coupling.", "search": "The learned potential PET-MAD-S 1.6 proposed the structures: it dropped the atom on up to ten spots of each face (or of one, where they're alike) and put it at 16 random places in the sheet, all within 2.7 Å of the cell's middle, and relaxed 3 ways through, of which 1 had its minima relaxed in DFT. The minima and tops given here were then relaxed in r²SCAN+rVV10, with every atom free and the cell fixed, the tops by a climbing elastic band. The atom was also dropped on any of the usual sites that those lacked in r²SCAN+rVV10 itself. The path is the lowest over all those hops, which may be joined through copies by symmetry. Hops that looked far lower than the highest weren't climbed. No path was tried on which the atom stays behind in place of one of the sheet's, so a lower route may exist.", "lab_check": "The barriers are unchecked, as we found no measured one for a metal's passage through a known opening. Against related measurements, mostly on supported sheets or bulk crystals, r²SCAN+rVV10 missed two of our marks. Taking a top under the free atom's energy plus 0.3 eV as passable, it gave 4 of 5 reported outcomes (3 of them inferred with DFT's help), but not the only one that was blocked, Au at bilayer silica. For K on graphene it gave a binding 46% (0.46 eV) stronger, and a height just over 7% lower, than those on graphite, against marks of 25% and 7%. It met our marks on 6 bond lengths in graphene's holes (1.2% off on average; 4 are EXAFS fits of N-doped carbon powders) and on adatoms' sites and magnetism (5 of 6 right, but not Co's site).", "known_errors": "The search can miss a lower path or minimum. A second one, with other random starts and twice the effort, moved 5 of 58 random cases' barriers by over 0.1 eV: one down by 0.4 eV (53%), and four up by 8 to 14%. Another learned potential led DFT to a barrier over 0.1 eV lower in 2 of 27 (by 4 to 5%), and to such a deeper minimum in 1 of 28 (by 7% of its binding). Cells about twice as large moved 10 barriers by 0.05 eV on average (1.5% of their mean, but 45% of the smallest), and their binding energies by up to 7%, though the cases that depend most on the k-mesh weren't among them. In 4 cases VASP, on the same structures, differed by up to 0.02 eV in the barrier (at most 8%) and up to 0.13 eV in the binding energy (29% of that one).", "definitions": "A minimum counts if the guest has pulled none of the sheet's atoms from its place, or else only where no other was found. A landing is the lowest such one that an atom dropped from that side relaxed into, which can lie within the sheet, or at which the proposed paths stopped at over 2.8 Å from the middle on that side, if the way from there has the same top. A barrier is the path's top over that landing, so it leaves out the energy to get away again afterwards. The binding energy is the free atom's and the empty sheet's, less that of the deepest minimum that counts, which needn't lie on the path. A height is over the sheet's middle plane, as that lies about the atom. The solid metal is antiferromagnetic bcc Cr. An atom is out of its place if it has lost over half of its bonds or, except at a landing, if the guest has taken its site. Such exchanges weren't searched for, and can lie much deeper.", "empty_sheet": {"cell": "Ga32S32", "unstrained_lattice_constant_A": 3.577, "faces_are_alike": true, "widest_straight_channel_radius_to_the_nuclei_A": 2.06, "cell_moment_muB": {"r²SCAN+rVV10": 0.0, "HSE06+rVV10": 0.0, "rev-vdW-DF2": 0.0, "RPBE": 0.0}, "highest_filled_and_lowest_empty_level_from_the_upper_vacuum_eV": {"r²SCAN+rVV10": [-6.58, -3.68], "HSE06+rVV10": [-6.94, -3.62]}}, "free_atom_moment_muB": {"r²SCAN+rVV10": 6.0, "HSE06+rVV10": 6.0, "rev-vdW-DF2": 6.0, "RPBE": 6.0}, "energies": {"barrier_from_above_eV": {"r²SCAN+rVV10": 1.12, "HSE06+rVV10": 1.27, "rev-vdW-DF2": 0.92, "RPBE": 1.09}, "binding_energy_eV": {"r²SCAN+rVV10": 0.9, "HSE06+rVV10": 0.55, "rev-vdW-DF2": 1.29, "RPBE": 0.65}, "top_over_the_free_atom_eV": {"r²SCAN+rVV10": 0.29, "HSE06+rVV10": 0.58, "rev-vdW-DF2": -0.16, "RPBE": 0.58}, "top_over_the_deepest_minimum_eV": {"r²SCAN+rVV10": 1.2, "HSE06+rVV10": 1.13, "rev-vdW-DF2": 1.13, "RPBE": 1.23}, "deepest_minimum_over_the_solid_metal_eV": {"r²SCAN+rVV10": 2.84}, "top_over_the_solid_metal_eV": {"r²SCAN+rVV10": 4.04}}, "agreement": {"barrier_from_above": "The 4 functionals span 0.35 eV (31% of r²SCAN+rVV10's value), and agree on the sign.", "binding_energy": "The 4 functionals span 0.74 eV (82% of r²SCAN+rVV10's value), and agree on the sign.", "top_over_the_free_atom": "The 4 functionals span 0.74 eV (255% of r²SCAN+rVV10's value), and differ in sign."}, "rates": {"about": "log₁₀ of the passages a second of an atom at the upper landing, by Arrhenius's law with an assumed, and not calculated, attempt frequency of 10¹³ per second. It leaves out getting away on the far side, and the atom's leaving by easier ways.", "at_100_C": {"r²SCAN+rVV10": -2.1, "HSE06+rVV10": -4.2, "rev-vdW-DF2": 0.6, "RPBE": -1.7, "spread_in_decades": 4.7}, "at_400_C": {"r²SCAN+rVV10": 4.6, "HSE06+rVV10": 3.5, "rev-vdW-DF2": 6.1, "RPBE": 4.8, "spread_in_decades": 2.6}}, "landing_from_above": {"height_A": 2.96, "nearest_neighbours_A": {"S": [2.27, 2.34], "Ga": [2.42]}, "guest_hirshfeld_moment_muB": 3.82, "guest_bader_charge_e": 0.88, "sheet_bonds_opened": ["Ga–S from 2.33 to 3.34 Å"], "largest_move_of_a_sheet_atom_A": 0.95, "cell_moment_muB": {"r²SCAN+rVV10": 4.0, "HSE06+rVV10": 4.0, "rev-vdW-DF2": 4.0, "RPBE": 4.0}, "highest_filled_and_lowest_empty_level_from_the_upper_vacuum_eV": {"r²SCAN+rVV10": [-5.29, -3.65], "HSE06+rVV10": [-5.45, -3.55]}}, "deepest_minimum": {"height_A": -0.0, "nearest_neighbours_A": {"Ga": [2.39, 2.39, 2.7, 2.7, 2.7, 2.7], "S": [2.41, 2.41]}, "guest_hirshfeld_moment_muB": 3.24, "guest_bader_charge_e": 0.65, "largest_move_of_a_sheet_atom_A": 0.32, "cell_moment_muB": {"r²SCAN+rVV10": 4.0, "HSE06+rVV10": 4.0, "rev-vdW-DF2": 4.0, "RPBE": 4.0}, "highest_filled_and_lowest_empty_level_from_the_upper_vacuum_eV": {"r²SCAN+rVV10": [-4.98, -4.04], "HSE06+rVV10": [-5.12, -3.91]}}, "top_of_the_path": {"height_A": 1.43, "nearest_neighbours_A": {"Ga": [2.26, 2.56, 2.56], "S": [2.36, 2.36, 2.47]}, "guest_hirshfeld_moment_muB": 3.4, "guest_bader_charge_e": 0.84, "sheet_bonds_opened": ["Ga–S from 2.33 to 2.85 Å", "Ga–S from 2.33 to 2.85 Å"], "largest_move_of_a_sheet_atom_A": 0.72, "cell_moment_muB": {"r²SCAN+rVV10": 4.0, "HSE06+rVV10": 4.0, "rev-vdW-DF2": 4.0, "RPBE": 4.0}, "highest_filled_and_lowest_empty_level_from_the_upper_vacuum_eV": {"r²SCAN+rVV10": [-5.2, -3.93], "HSE06+rVV10": [-5.4, -3.81]}, "energy_of_bending_the_sheet_alone_eV": 2.74}, "path": {"about": "From above to below, in r²SCAN+rVV10, without the finer mesh. Energies count from the landing from above, and the images' include the smearing's entropy.", "steps": [{"minimum_eV": 0.0, "height_A": 2.96, "nearest_neighbours_A": {"S": [2.27, 2.34], "Ga": [2.42]}}, {"hop": "climbed", "top_eV": "at one of its ends", "images_height_A": [2.96, 2.93, 2.97, 2.97, 2.95], "images_eV": [0.0, 0.02, 0.0, 0.18, 0.41], "images_cell_moment_muB": [4.0, 4.0, 4.0, 4.0, 4.0]}, {"minimum_eV": 0.41, "height_A": 2.95, "nearest_neighbours_A": {"S": [2.22, 2.47, 2.48], "Ga": [2.54, 2.54]}}, {"hop": "climbed", "top_eV": 1.09, "images_height_A": [2.95, 2.96, 2.89, 1.43, 0.46, 0.01, 0.43, 1.02], "images_eV": [0.41, 0.33, 0.01, 1.09, 0.83, -0.03, 0.89, 1.0], "images_cell_moment_muB": [4.0, 4.0, 4.0, 4.0, 4.0, 4.0, 4.0, 4.0], "its_dips_relaxed": [{"minimum_eV": 0.0, "height_A": 2.97, "nearest_neighbours_A": {"S": [2.27, 2.34], "Ga": [2.42]}}, {"minimum_eV": -0.09, "height_A": 0.0, "nearest_neighbours_A": {"Ga": [2.39, 2.39, 2.69, 2.69, 2.7, 2.7], "S": [2.41, 2.41]}}]}, {"minimum_eV": 1.0, "height_A": 1.02, "nearest_neighbours_A": {"Ga": [2.28, 2.54, 2.54, 2.56], "S": [2.46, 2.46, 2.6]}}, {"hop": "climbed", "top_eV": 1.03, "images_height_A": [1.02, -0.0, -0.07, -0.07, -0.78, -1.02], "images_eV": [1.0, -0.03, 0.46, 0.03, 1.03, 1.0], "images_cell_moment_muB": [4.0, 4.0, 4.0, 4.0, 4.0, 4.0], "its_dips_relaxed": [{"minimum_eV": -0.09, "height_A": 0.0, "nearest_neighbours_A": {"Ga": [2.39, 2.4, 2.69, 2.69, 2.69, 2.7], "S": [2.41, 2.41]}}, {"minimum_eV": -0.09, "height_A": -0.0, "nearest_neighbours_A": {"Ga": [2.39, 2.4, 2.69, 2.69, 2.69, 2.69], "S": [2.41, 2.41]}}]}, {"minimum_eV": 1.0, "height_A": -1.02, "nearest_neighbours_A": {"Ga": [2.28, 2.54, 2.54, 2.56], "S": [2.46, 2.46, 2.6]}}, {"hop": "climbed", "top_eV": 1.09, "images_height_A": [-1.02, -0.29, 0.0, -0.57, -1.44, -2.84, -2.95, -2.95], "images_eV": [1.0, 0.42, -0.09, 0.93, 1.09, 0.03, 0.35, 0.41], "images_cell_moment_muB": [4.0, 4.0, 4.0, 4.0, 4.0, 4.0, 4.0, 4.0], "its_dips_relaxed": [{"minimum_eV": -0.09, "height_A": 0.0, "nearest_neighbours_A": {"Ga": [2.39, 2.39, 2.7, 2.7, 2.7, 2.7], "S": [2.41, 2.41]}}, {"minimum_eV": 0.0, "height_A": -2.98, "nearest_neighbours_A": {"S": [2.27, 2.34], "Ga": [2.42]}}]}, {"minimum_eV": 0.41, "height_A": -2.95, "nearest_neighbours_A": {"S": [2.22, 2.47, 2.48], "Ga": [2.54, 2.54]}}, {"hop": "a copy of another by symmetry", "top_eV": "at one of its ends", "images_height_A": [-2.95, -2.97, -2.97, -2.93, -2.96], "images_eV": [0.41, 0.18, 0.0, 0.02, 0.0], "images_cell_moment_muB": [4.0, 4.0, 4.0, 4.0, 4.0]}, {"minimum_eV": 0.0, "height_A": -2.96, "nearest_neighbours_A": {"S": [2.27, 2.34], "Ga": [2.42]}}]}, "structures": {"about": "Cartesian positions in Å, from r²SCAN+rVV10, of the guest and of 24 of the sheet's atoms about its way.", "cell": [[14.308, 0.0, 0.0], [-7.154, 12.391, 0.0], [0.0, 0.0, 19.0]], "empty": ["Ga 0.00 2.07 1.22", "Ga 0.00 2.07 -1.22", "S 1.79 1.03 2.29", "S 1.79 1.03 -2.29", "S 0.00 4.13 2.29", "S 0.00 4.13 -2.29", "Ga 1.79 -1.03 1.22", "Ga 1.79 -1.03 -1.22", "S 3.58 -2.07 2.29", "S 3.58 -2.07 -2.29", "Ga 3.58 2.07 1.22", "Ga 3.58 2.07 -1.22", "S -3.58 -2.07 2.29", "S -3.58 -2.07 -2.29", "Ga -3.58 2.07 1.22", "Ga -3.58 2.07 -1.22", "S -1.79 1.03 2.29", "S -1.79 1.03 -2.29", "Ga 0.00 -4.13 1.22", "Ga 0.00 -4.13 -1.22", "Ga -1.79 -1.03 1.22", "Ga -1.79 -1.03 -1.22", "S 0.00 -2.07 2.29", "S 0.00 -2.06 -2.29"], "landing_from_above": ["Cr 0.59 -0.14 3.01", "Ga 0.14 2.16 1.35", "Ga 0.08 2.04 -1.10", "S 1.84 1.75 2.91", "S 1.80 0.99 -2.25", "S -0.07 4.27 2.30", "S 0.02 4.09 -2.23", "Ga 1.74 -1.05 1.09", "Ga 1.80 -1.16 -1.34", "S 3.53 -2.08 2.23", "S 3.63 -2.10 -2.43", "Ga 3.54 2.09 1.38", "Ga 3.54 2.01 -1.09", "S -3.63 -2.07 2.28", "S -3.58 -2.07 -2.30", "Ga -3.58 2.07 1.26", "Ga -3.56 2.05 -1.19", "S -1.73 0.99 2.29", "S -1.73 1.03 -2.19", "Ga 0.02 -4.20 1.12", "Ga -0.01 -4.16 -1.32", "Ga -1.82 -1.10 1.20", "Ga -1.77 -1.08 -1.24", "S -0.19 -2.26 2.39", "S -0.04 -2.11 -2.41"], "deepest_minimum": ["Cr 0.33 -1.87 0.00", "Ga 0.05 2.01 1.23", "Ga 0.05 2.01 -1.23", "S 1.84 1.14 2.46", "S 1.83 1.14 -2.46", "S -0.01 4.11 2.26", "S -0.01 4.11 -2.26", "Ga 2.01 -0.90 1.41", "Ga 2.01 -0.91 -1.41", "S 3.69 -2.08 2.46", "S 3.69 -2.08 -2.46", "Ga 3.57 2.08 1.23", "Ga 3.57 2.08 -1.23", "S -3.64 -2.09 2.31", "S -3.64 -2.09 -2.31", "Ga -3.57 2.07 1.22", "Ga -3.57 2.07 -1.22", "S -1.78 1.04 2.30", "S -1.78 1.04 -2.30", "Ga -0.04 -4.23 1.25", "Ga -0.04 -4.23 -1.25", "Ga -1.90 -1.02 1.25", "Ga -1.90 -1.02 -1.25", "S -0.13 -2.14 2.35", "S -0.13 -2.14 -2.35"], "top_of_the_path": ["Cr 0.32 -0.18 1.50", "Ga 0.08 2.34 1.15", "Ga 0.03 2.13 -1.28", "S 1.79 1.38 2.47", "S 1.78 1.04 -2.29", "S -0.03 4.25 2.33", "S -0.01 4.18 -2.39", "Ga 2.27 -1.31 1.68", "Ga 1.66 -0.96 -0.98", "S 3.99 -2.31 2.58", "S 3.48 -2.01 -2.19", "Ga 3.57 2.10 1.22", "Ga 3.55 2.07 -1.22", "S -3.70 -2.10 2.33", "S -3.63 -2.08 -2.39", "Ga -3.57 2.06 1.15", "Ga -3.59 2.07 -1.28", "S -1.74 1.00 2.17", "S -1.77 1.02 -2.26", "Ga -0.03 -4.14 1.22", "Ga -0.02 -4.11 -1.22", "Ga -1.99 -1.24 1.15", "Ga -1.83 -1.09 -1.28", "S -0.30 -2.24 2.47", "S -0.01 -2.06 -2.29"]}, "run_times": ["relaxation with r²SCAN+rVV10 in our DFT code (4 atoms): 8 s on 8 vCPUs (AMD EPYC).", "starting structures, relaxed by the learned potential PET-MAD-S 1.6 (64 atoms): 28 s on 4 vCPUs (AMD EPYC).", "r²SCAN+rVV10 relaxations in our DFT code, with searches for lower electronic states, 16 runs (64 to 65 atoms): 24 to 422 s each on 16 vCPUs (AMD EPYC).", "a search for resting places and paths, by the learned potential PET-MAD-S 1.6 (65 atoms): 417 s on 8 vCPUs (Intel Xeon).", "r²SCAN+rVV10 climbing elastic band in our DFT code, with a search for lower electronic states at its top, 4 runs (65 atoms): 343 to 1,685 s each on 16 vCPUs (AMD EPYC).", "single points in our DFT code, with searches for lower electronic states, by r²SCAN+rVV10, rev-vdW-DF2, RPBE, 5 runs (1 to 65 atoms): 35 to 392 s each on 16 vCPUs (AMD EPYC).", "HSE06+rVV10 single point in our DFT code, started from r²SCAN+rVV10's, with searches for lower electronic states, 5 runs (1 to 65 atoms): 17 to 24 s each on one H200.", "single points in our DFT code, with searches for lower electronic states, by r²SCAN+rVV10 (64 atoms): 34 s on 16 vCPUs (AMD EPYC).", "r²SCAN+rVV10 relaxation of the solid metal in our DFT code (2 atoms): 10 s on 8 vCPUs (AMD EPYC)."]}